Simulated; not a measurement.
{"formula": "PbVO2(SeO3)F", "space_group": "Pbca", "property": "orbital make-up of the electronic states", "method": {"name": "r²SCAN, with Löwdin's projections of the states", "program": "our DFT code", "known_error": "In our tests on 61 crystals, our DFT code and VASP agreed within 0.05 eV on a centre and 1 point on a share nine times in ten, but another choice of orbitals often changes a share by 10 to 60% of itself, and typically moves a centre by 0.1 eV, or by 0.3 for an early metal's d and 0.7 for a metal's p."}, "notes": ["Our DFT code projects the states on free atoms' orbitals, made orthogonal by Löwdin's method, and our own script averages over energy, so counts and shares are approximate.", "A shell's centre is the mean energy of the middle 80% of its filled states, over all its element's atoms, and its marks are the means around their 10% and 90% points. Its count includes its share of the bonds, so a formally empty shell has one too.", "What a shell has below the lowest energy that is counted, as in the 2s bands of N, O and F, is left out, so its count can be short.", "Energies are from the valence-band top, and states are counted down to −12 eV, or −17 for Pb 6s. A shell may have gaps between its marks, so its centre is a mean and needn't be a level. Weight in a distant band can pull a mark far out, and the centre too.", "The shares of the highest filled and the lowest empty state are means over any states that are degenerate with them. Those within 0.3 eV can differ, since a flatter band nearby can outweigh that state.", "The rest of the states lies in shells that aren't named, such as most elements' outer s, or in no orbital, as between the atoms. Most metals' empty p shells aren't projected on, so their neighbours' counts and shares take in part of that weight.", "These states are calculated without spin–orbit coupling, which would split Pb 6p and Se 4p.", "The remaining notes are on the crystal's structure and ground state.", "In our tests on thirteen oxides of pentavalent V, the gap in r²SCAN was from 13% narrower than the measured one to 30% wider, and more often wider."], "values": {"filled_shells": {"Pb 6s": {"electrons_per_atom": 1.9, "centre_eV": -4.68, "lower_mark_eV": -6.8, "upper_mark_eV": -0.3}, "Pb 6p": {"electrons_per_atom": 0.7, "centre_eV": -3.35, "lower_mark_eV": -5.5, "upper_mark_eV": -1.0}, "V 3d": {"electrons_per_atom": 2.9, "centre_eV": -3.13, "lower_mark_eV": -5.2, "upper_mark_eV": -1.3}, "Se 4p": {"electrons_per_atom": 2.1, "centre_eV": -4.58, "lower_mark_eV": -6.4, "upper_mark_eV": -1.2}, "O 2p": {"electrons_per_atom": 4.8, "centre_eV": -2.45, "lower_mark_eV": -5.7, "upper_mark_eV": -0.6}, "F 2p": {"electrons_per_atom": 5.6, "centre_eV": -3.26, "lower_mark_eV": -5.0, "upper_mark_eV": -1.6}}, "shares_within_0.3_eV_of_the_valence_band_top_percent": {"O 2p": 68, "Pb 6s": 15, "F 2p": 5, "Se 4p": 3, "V 3d": 2, "Pb 6p": 2, "the rest": 5}, "shares_within_0.3_eV_of_the_conduction_band_bottom_percent": {"V 3d": 68, "O 2p": 22, "Se 4p": 4, "Pb 6p": 2, "F 2p": 1, "the rest": 3}, "shares_of_the_highest_filled_state_percent": {"O 2p": 63, "Pb 6s": 24, "F 2p": 6, "Pb 6p": 2, "Se 4p": 1, "V 3d": 1, "the rest": 2}, "shares_of_the_lowest_empty_state_percent": {"V 3d": 67, "O 2p": 19, "Se 4p": 5, "Pb 6p": 4, "F 2p": 1, "the rest": 4}}, "structure": {"cell": {"a": 8.159, "b": 12.974, "c": 9.848}, "sites": [["Pb", "8c", 0.1463, 0.1744, 0.2387], ["V", "8c", 0.0821, 0.5969, 0.9492], ["Se", "8c", 0.1733, 0.5884, 0.5517], ["O", "8c", 0.0463, 0.016, 0.3732], ["O", "8c", 0.1323, 0.6074, 0.3873], ["O", "8c", 0.139, 0.1515, 0.5669], ["O", "8c", 0.1766, 0.6676, 0.8386], ["O", "8c", 0.2313, 0.0409, 0.055], ["F", "8c", 0.0974, 0.7011, 0.0999]], "relaxed_in": "r²SCAN", "starting_structure": "a measured one from the Crystallography Open Database"}, "ground_state": {"method": "r²SCAN", "program": "our DFT code", "energy_above_hull_meV_per_atom": 0, "magnetic_order": "none"}, "run_times": {"this_property": ["Our DFT code, r²SCAN single point with density of states (72 atoms, 3×3×3 k-mesh, 210-point k-mesh for the density of states): 7.4 min on 16 vCPUs (Intel Xeon)."]}}